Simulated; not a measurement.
{"defect": "C in place of O", "place": "3.1 Å from the electrode's outer plane at interface 1, in the monoclinic ZrO₂", "stack": "monoclinic ZrO₂(010) between TiN(001) electrodes", "series": ["C in place of O, in a stack of monoclinic ZrO₂(010) between TiN(001) electrodes, by its depth", "Impurities in place of O at interface 1, in a stack of monoclinic ZrO₂(010) between TiN(001) electrodes, by the element", "C in place of O at the interface, for monoclinic ZrO₂ between electrodes, by the electrode"], "model": "The clean cell has 288 atoms and an area of 108 Å², with sides of 10.7 and 10.8 Å. It repeats the electrode and the oxide with no vacuum, so it's a shorted capacitor with two interfaces, whose outer planes of metal are 21.6 Å apart. The electrode is 5 atomic planes of rock-salt TiN(001). It's strained by +3.3% and −2.3% in the plane, to fit the oxide, which has r²SCAN's lattice. The oxide has its exact formula, with no further oxygen for the electrode. From interface 1 to 2, its planes of 8 cations have 12, 12, 16, 16, 16, 16, 13 and 11 O atoms before, between and after them. The electrode has drawn O outwards, so that the oxide's outer layers are rebuilt and have O vacancies of their own. The learned potential PET-MAD annealed its faces from 2200 K, with springs that kept the electrode whole and the layers from mixing. r²SCAN took the lowest of 3 such stacks, tried 14 local disturbances on it (none of the last round lowered it by over 0.06 eV), and relaxed its atoms and period. It is one model, and a real interface has many structures. This stack's scavenging energies on an inner site of N are for the electrode's middle plane. ", "method": "Plane-wave PAW DFT, with waves that fade out about a cutoff of 510 eV and end at 561, a shifted 2×2×1 k-mesh and 0.2 eV of Gaussian smearing, extrapolated to none. The meta-GGA r²SCAN relaxed all the atoms. The screened hybrid HSE06, the meta-GGA LAK and the GGA PBEsol are single points on its structures. Each functional's last run had a search for lower electronic states, and a free spin unless a note says otherwise. A hybrid gives the oxide the widest gap of these, and is the least suited to the metal. The learned potential PET-MAD relaxed 14 starts at this site. r²SCAN relaxed 2 of the resulting forms. Before r²SCAN's lowest form was chosen, another learned potential relaxed 64 distortions of the best so far, which gave no new form to try. The lattice is the clean stack's. Every formation energy includes r²SCAN's step to a 4×4×1 mesh, which is +0.01 eV. The oxide's band edges are its bulk's in the same functional, lined up by the potential at its inner atoms. The cell is neutral, so any charge on the defect comes from the electrodes, whose Fermi level sets it. Every value is for this cell's 9.2 × 10¹³ defects per cm², with no correction to a lone defect. Inside the oxide that density favours smaller charges, lowers a positive defect's levels and raises a negative one's. No value has vibrations or temperature.", "known_errors": "Against 10 measured barriers for electrons, in stacks with stoichiometric interfaces, HSE06 was 1.34 eV off on average (42% of their size), mostly too low. That failed our check, as it did no better between like cases than predicting no change. Against 8 measured barriers for electrons, in stacks with oxidised interfaces, HSE06 was 0.80 eV off on average (25% of their size), mostly too low. That failed our check, as it did no better between like cases than predicting no change. A defect's shift of the barrier had the measured sign in 9 of 9 cases in HSE06, as a median over sites, though 7 of those medians were under 0.1 eV. No formation energy or size of a shift was checked. Where this model's barriers differ from a real gate's, a defect inside the oxide can take another charge there, and its energy differs by about its charge times that. In r²SCAN, doubling the cell's area (at one k-point) lowered the formation energies of charged defects inside the oxide by 0.07 to 0.21 eV in HfO₂ (four cases, averaging 3.5% of their mean size) and by 0.4 to 0.5 eV in SiO₂ (three, 23%). It moved two in amorphous Al₂O₃ by −0.1 and +0.7 eV, the second of which had rebuilt the small cell's glass, and two at an interface by up to 0.06 eV. A harder search, from other random starts, agreed within 0.02 eV in 22 of 23 sampled cases, and lowered one O vacancy in a glass by 1.4 eV (23%). Both used only PET-MAD. Further starts from another learned potential lowered 5 of 50 cases by over 0.1 eV, by a median of 0.4 eV (19%) and up to 4.8, and the method says whether this case had those. No search annealed, so a lower form can still be missed, above all in a glass.", "notes": ["In r²SCAN the bonding also changed over 5 Å from the defect (5 bonds), which is particular to this model, and the bands' shifts include that dipole.", "The barrier's shift is this form's, and not the defect's in general. In r²SCAN another form, in which no atom has left its site, is 0.79 eV higher, and at this cell's density shifts it by +0.04 eV instead of +0.38.", "In PBEsol the oxide's inner atoms hold a little charge at the Fermi level, in the tails of the electrode's states or in states of their own."], "conventions": "A formation energy exchanges atoms with graphite and O₂ molecules. A solid element has its r²SCAN structure and no spin. Edges and peaks count from the Fermi level, and the near atoms' places from the defect, with z rising through the oxide from interface 1 to 2. The barrier runs from the Fermi level to the oxide's conduction edge. The bands' shift fades towards a far electrode because the two are shorted. The barrier's shift follows that of the bands back to the nearer interface, and a positive one raises the electrode's effective work function. A peak is one in the density of Kohn–Sham states on the oxide's atoms near the defect, between −5 and +2.8 eV, and isn't a charge transition level. An orbital of both spins that lay wholly on those atoms would count as two states.", "the_site_in_the_clean_stack_in_r²SCAN": [{"atom": "O124", "bonds_angstrom": ["Zr 1.95", "Zr 2.03", "Ti 2.07"], "bader_charge": -1.3}], "electron_barrier_of_the_clean_interface_eV": {"HSE06": 0.57, "LAK": 0.39}, "agreement_of_the_functionals": {"formation_energy": "the same sign in all, with a spread of 0.22 eV, or 4% of its mean size", "shift_of_the_barrier": "the same sign in all, with a spread of 0.11 eV, or 29% of its mean size"}, "relaxed_structure": {"r²SCAN": {"bonds_angstrom": {"C289": {"Zr130": 2.03, "Zr136": 2.13, "Zr156": 2.16}}, "new_bonds_between_host_atoms_angstrom": {"N4–Zr276": 2.77, "Zr129–O140": 2.12, "Zr129–O142": 2.81, "Zr129–O147": 2.71, "O142–Zr155": 2.18, "O257–Zr278": 2.57, "O262–Zr278": 2.48, "Zr276–O285": 2.43}, "broken_bonds_angstrom": {"Zr134–O148": 2.95, "O142–Zr156": 3.71, "O168–Zr183": 2.95, "Zr250–O262": 2.97}, "largest_move_of_a_host_atom_angstrom": {"within 5 Å": 1.5, "beyond": 0.67}, "near_atoms_angstrom": {"C289": [0.0, 0.0, 0.0], "Zr130": [-1.93, 0.17, -0.62], "Zr136": [1.89, -0.65, -0.74], "Zr156": [0.71, 0.67, 1.93], "O150": [2.31, -0.49, 1.25], "O128": [2.47, 1.29, -1.16], "O142": [-2.87, -0.04, 1.29], "O127": [-1.97, 2.28, -0.95], "O152": [1.83, 2.3, 1.21], "Ti105": [-0.06, -0.35, -3.2], "O168": [-0.7, -0.27, 3.26], "O126": [-2.6, -1.9, -1.0], "O149": [-0.94, -2.97, 1.49], "O125": [1.77, -2.82, -0.9], "N106": [-2.09, 0.07, -2.95], "N98": [0.26, 1.73, -3.17], "N101": [1.98, -0.81, -3.01]}}}, "other_minima_without_the_electronic_search": {"r²SCAN": [{"eV_higher": 0.79, "bonded_to": "two Zr and one Ti"}]}, "electrons": {"HSE06": {"oxide_edges_nearest_the_defect_in_the_clean_stack_eV": {"valence": -4.64, "conduction": 0.56}, "those_edges_as_the_layer_of_defects_shifts_them_eV": {"valence": -4.36, "conduction": 0.85}, "peaks_that_it_adds_in_that_gap": [{"eV": -2.88, "state": "filled", "states_on_the_near_atoms": 3.2, "mostly_on": ["C289", "Zr130"]}, {"eV": -2.08, "state": "filled", "states_on_the_near_atoms": 1.8, "mostly_on": ["C289"]}], "bader_electrons_gained_by_the_electrode": -0.61, "bader_charges": {"C289": -1.85, "Zr130": 2.39, "Zr136": 2.46, "Zr156": 2.54}, "their_changes_from_the_clean_stack": {"Zr130": -0.19, "Zr136": -0.18, "Zr156": -0.19}, "spin_on_the_near_atoms_muB": 0.04, "shift_of_the_oxide's_bands_eV_by_distance_from_that_interface": {"5 Å": 0.28, "8 Å": 0.27, "11 Å": 0.19, "14 Å": 0.13, "17 Å": 0.06}}, "LAK": {"oxide_edges_nearest_the_defect_in_the_clean_stack_eV": {"valence": -3.9, "conduction": 0.39}, "those_edges_as_the_layer_of_defects_shifts_them_eV": {"valence": -3.66, "conduction": 0.63}, "peaks_that_it_adds_in_that_gap": [{"eV": -2.39, "state": "filled", "states_on_the_near_atoms": 2.4, "mostly_on": ["C289", "Zr130", "Zr136"]}, {"eV": -1.72, "state": "filled", "states_on_the_near_atoms": 1.8, "mostly_on": ["C289"]}], "bader_electrons_gained_by_the_electrode": -0.62, "bader_charges": {"C289": -1.86, "Zr130": 2.4, "Zr136": 2.47, "Zr156": 2.54}, "their_changes_from_the_clean_stack": {"Zr130": -0.18, "Zr136": -0.17, "Zr156": -0.18}, "spin_on_the_near_atoms_muB": 0.02, "shift_of_the_oxide's_bands_eV_by_distance_from_that_interface": {"5 Å": 0.24, "8 Å": 0.24, "11 Å": 0.18, "14 Å": 0.12, "17 Å": 0.06}}, "r²SCAN": {"oxide_edges_nearest_the_defect_in_the_clean_stack_eV": {"valence": -3.78}, "those_edges_as_the_layer_of_defects_shifts_them_eV": {"valence": -3.53, "conduction": 0.63}, "peaks_that_it_adds_in_that_gap": [{"eV": -2.29, "state": "filled", "states_on_the_near_atoms": 2.9, "mostly_on": ["C289", "Zr130"]}, {"eV": -1.62, "state": "filled", "states_on_the_near_atoms": 1.8, "mostly_on": ["C289"]}], "bader_electrons_gained_by_the_electrode": -0.59, "bader_charges": {"C289": -1.81, "Zr130": 2.35, "Zr136": 2.42, "Zr156": 2.5}, "their_changes_from_the_clean_stack": {"Zr130": -0.18, "Zr136": -0.17, "Zr156": -0.18}, "spin_on_the_near_atoms_muB": 0.02, "shift_of_the_oxide's_bands_eV_by_distance_from_that_interface": {"5 Å": 0.25, "8 Å": 0.24, "11 Å": 0.17, "14 Å": 0.12, "17 Å": 0.06}}, "PBEsol": {"oxide_edges_nearest_the_defect_in_the_clean_stack_eV": {"valence": -3.28, "conduction": 0.31}, "those_edges_as_the_layer_of_defects_shifts_them_eV": {"valence": -3.07, "conduction": 0.52}, "peaks_that_it_adds_in_that_gap": [{"eV": -1.97, "state": "filled", "states_on_the_near_atoms": 2.5, "mostly_on": ["C289", "Zr130", "Zr136"]}, {"eV": -1.42, "state": "filled", "states_on_the_near_atoms": 1.7, "mostly_on": ["C289"]}], "bader_electrons_gained_by_the_electrode": -0.55, "bader_charges": {"C289": -1.69, "Zr130": 2.24, "Zr136": 2.3, "Zr156": 2.38}, "their_changes_from_the_clean_stack": {"Zr130": -0.18, "Zr136": -0.18, "Zr156": -0.18}, "spin_on_the_near_atoms_muB": 0.0, "shift_of_the_oxide's_bands_eV_by_distance_from_that_interface": {"5 Å": 0.2, "8 Å": 0.2, "11 Å": 0.15, "14 Å": 0.1, "17 Å": 0.03}}}, "run_times": ["search of the defect's forms with the learned potential PET-MAD (288 atoms): 269 s on 16 vCPUs (AMD EPYC).", "relaxation with r²SCAN (288 atoms): 156 s on 16 vCPUs (AMD EPYC).", "single point with r²SCAN, 5 runs (288 atoms): 542 to 1,563 s each on 32 vCPUs (AMD EPYC, AMD EPYC 9755, Intel Xeon).", "relaxation with r²SCAN, 4 runs (288 atoms): 339 to 1,277 s each on 32 vCPUs (AMD EPYC, Intel Xeon).", "relaxations with a learned potential, and not DFT (288 atoms): 11 s on one shared H100.", "single point with HSE06 (288 atoms): 288 s on one H200.", "run in the DFT code that needed a larger machine (288 atoms): 3,117 s on 60 vCPUs (AMD EPYC).", "single point with HSE06 (288 atoms): 256 s on one H100.", "single point with LAK, 2 runs (288 atoms): 827 to 1,644 s each on 32 vCPUs (AMD EPYC, Intel Xeon).", "single point with PBEsol, 2 runs (288 atoms): 513 to 1,372 s each on 32 vCPUs (AMD EPYC, AMD EPYC 9755)."]}